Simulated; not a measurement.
{"formula": "RhRuO4", "space_group": "Cmmm", "property": "altermagnetism and spin splitting", "method": {"name": "r²SCAN", "program": "dft", "known_error": "Its classing of a given order agreed with a second analysis for all 137 antiferromagnets in our tests, so it is as sure as the calculated order and structure."}, "notes": ["These values belong to the calculated collinear order, which may well not be the real one, and another order would have others.", "The remaining notes are on the crystal's structure and ground state.", "Without a U, r²SCAN can turn an insulating oxide or halide with moments into a metal.", "r²SCAN can give a metal moments that are too large, or that the real one lacks, and can choose the wrong order."], "caution": "The crystal's structure or ground state is in some doubt; see the notes after the results.", "values": {"is_altermagnet": false, "largest_spin_moment_within_a_sphere_μB": 0.38}, "structure": {"cell": {"a": 6.304, "b": 6.386, "c": 3.1}, "sites": [["Rh", "2a", 0, 0, 0], ["Ru", "2c", 0.5, 0, 0.5], ["O", "4h", 0.1979, 0, 0.5], ["O", "4i", 0, 0.3099, 0]], "relaxed_in": "r²SCAN", "starting_structure": "a calculated one from the Open Quantum Materials Database"}, "ground_state": {"method": "r²SCAN", "program": "dft", "energy_above_hull_meV_per_atom": 0, "magnetic_order": "antiferromagnetic"}, "notes_on_the_results": {"notes": ["In the calculated order, spins are opposed in all of the Ru–Ru pairs at 3.10 Å and in all at 4.49 Å. The real crystal's pattern can be another.", "It isn't an altermagnet, since a translation takes one spin's atoms to the other's, which makes the two spins' bands the same at every k-point. None of the orders that were searched is one.", "The remaining notes are on the crystal's structure and ground state.", "The crystal's relaxation began in space group P2/m with 6 atoms in the primitive cell, and ended within 0.03 Å of the higher symmetry of space group Cmmm.", "The ground state leaves out spin–orbit coupling, which is strong on Ru, and can change or remove the moments, and with them the order and any gap."]}}